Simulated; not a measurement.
{"material": "amorphous Al₈₁Si₁₉ oxide", "nominal_atomic_percent": {"Al": 31.21, "O": 61.46, "Si": 7.32}, "how_its_cells_were_made": "The learned potential PET-MAD-S 1.6 cooled 6 melts of about 102 atoms (starting temperature 3100 to 3400 K) at 69 to 76 K/ps, with its pressure corrected to DFT's, to 45% of their starting temperature, and then to 300 K in a few ps. VASP, in r²SCAN+rVV10 without spin, then relaxed each glass's atoms and volume at 0 K. Springs kept the hot anions from pairing. So fast a quench leaves more disorder than a real glass has, and the composition may really crystallise or unmix.", "cell": "Number 5 of 6. One cell's values scatter about the glass's.", "atoms_in_the_cell": {"Al": 32, "O": 62, "Si": 7}, "structure": {"method": "A learned potential's quench, last relaxed in r²SCAN+rVV10 by our DFT code.", "cubic_cell_side_angstrom": 10.376, "positions_angstrom": {"Al": [[2.68, 7.25, 1.61], [0.02, 8.29, 3.17], [8.57, 3.11, 3.93], [5.74, 4.37, 5.21], [8.75, 0.03, 2.93], [4.33, 10.29, 5.73], [9.35, 3.76, 9.73], [5.71, 1.72, 10.23], [1.58, 4.9, 8.01], [7.14, 8.78, 4.29], [4.04, 9.05, 0.06], [4.28, 6.6, 8.49], [6.41, 1.38, 5.06], [1.68, 4.53, 0.45], [6.58, 4.79, 8.54], [0.13, 2.27, 1.86], [8.46, 0.81, 0.06], [0.14, 4.44, 5.4], [5.23, 6.57, 2.51], [6.74, 7.58, 9.07], [0.87, 10.15, 0.52], [6.81, 8.71, 1.16], [9.71, 5.02, 2.23], [9.6, 8.94, 8.47], [5.36, 7.35, 5.63], [3.03, 1.7, 0.94], [7.18, 0.16, 7.79], [0.6, 7.01, 6.21], [3.12, 5.61, 4.36], [1.63, 7.71, 9.3], [9.35, 6.93, 0.52], [2.06, 2.35, 6.47]], "O": [[0.79, 4.14, 9.34], [7.75, 7.51, 0.27], [1.99, 6.24, 0.31], [2.1, 8.82, 0.5], [8.67, 0.65, 7.02], [3.43, 7.28, 5.11], [10.24, 7.69, 9.65], [1.43, 1.21, 1.47], [1.98, 0.67, 9.54], [5.66, 6.07, 9.4], [4.67, 1.47, 4.73], [5.46, 5.98, 4.43], [7.51, 4.16, 9.98], [3.02, 3.3, 0.01], [9.51, 2.78, 5.6], [7.07, 1.03, 9.35], [3.4, 7.96, 9.09], [5.25, 7.4, 7.33], [3.08, 0.19, 7.02], [7.3, 0.28, 4.07], [8.15, 4.0, 2.26], [5.5, 9.02, 5.09], [5.95, 0.63, 6.63], [4.01, 3.97, 4.67], [9.55, 5.76, 6.15], [9.1, 3.01, 8.16], [1.46, 5.67, 5.01], [5.97, 5.24, 1.66], [9.55, 5.21, 0.44], [7.73, 8.94, 8.31], [1.45, 6.6, 7.73], [9.89, 6.83, 2.25], [6.29, 2.54, 1.25], [1.19, 3.87, 6.7], [3.09, 9.83, 4.53], [3.21, 2.61, 7.72], [9.76, 10.24, 9.76], [6.49, 7.98, 2.76], [9.38, 1.72, 3.1], [3.58, 2.4, 2.46], [1.85, 8.02, 2.97], [1.07, 9.15, 8.09], [9.72, 4.46, 3.89], [4.31, 7.89, 1.45], [7.76, 6.25, 8.06], [7.33, 7.36, 5.58], [5.31, 3.15, 9.17], [6.9, 3.07, 4.65], [6.02, 4.5, 6.89], [0.82, 3.91, 1.86], [2.14, 2.22, 4.76], [10.24, 9.67, 2.01], [4.34, 0.63, 0.31], [3.44, 5.94, 2.67], [8.88, 8.86, 3.87], [3.36, 5.02, 8.45], [5.79, 8.88, 10.05], [7.72, 10.25, 1.4], [0.9, 8.32, 5.07], [9.55, 7.95, 6.95], [9.4, 2.28, 0.45], [0.77, 1.32, 7.21]], "Si": [[3.55, 2.46, 4.03], [2.42, 8.43, 4.46], [3.77, 3.47, 8.91], [8.4, 6.83, 6.68], [6.9, 4.04, 1.19], [9.55, 1.98, 7.03], [1.83, 0.19, 8.03]]}}, "density": {"method": "The volume that VASP's r²SCAN+rVV10 gave after the learned potential's quench.", "known_error": "It was 4% from the measured density (root mean square) in 45 oxide glasses and dense films.", "g_per_cm3": 3.05}, "thermal_conductivity": {"method": "Calculated by the harmonic theory of Allen and Feldman, in r²SCAN+rVV10 without spin, by our plane-wave PAW DFT code. That relaxed the cell's atoms again at its volume, to 0.003 eV/Å, and found its force constants by perturbation theory, at 500 eV and Γ. They were interpolated to 4×4×4 wavevectors, with the long-ranged forces of the Born charges. A mode's diffusivity sums its couplings to the others by the heat flux, and we gave that sum's delta function a Gaussian's standard deviation of 1.5 meV, which is four spacings of the lower half of the modes. The modes have Bose–Einstein statistics, and the structure is frozen at every temperature. Anharmonicity, the long free paths of sound waves, any electrons' heat and a film's interfaces are left out.", "known_error": "It usually reads low, and it failed its check on films. For about 55 bulk oxide glasses at room temperature, it gave a median 0.8 of the measured value, and 0.65 to 1.1 for eight in ten. About a quarter of those were measured as diffusivities, which we multiplied by our own heat capacities. For 19 oxide and nitride films the median was 0.8 too, but that range was 0.5 to 1.6, and it predicted the changes between one laboratory's films no better than assuming none. In–Zn and In–Ga–Zn oxides read 0.45 to 0.75, and no oxide of Hf or Zr could be checked. Other temperatures are nearly unchecked, and the cold values can be much lower still, as Si₃N₄'s was at 100 K.", "cautions": ["Some of these results are doubtful; see the notes after them."], "at_300_k_w_per_m_k": 1.43, "along_x_y_and_z_at_300_k_w_per_m_k": [1.59, 1.38, 1.31], "by_temperature_w_per_m_k": {"100 K": 0.564, "150 K": 0.879, "200 K": 1.12, "250 K": 1.3, "300 K": 1.43, "400 K": 1.6, "500 K": 1.7, "600 K": 1.76}, "notes_on_the_results": {"cautions": ["In this cell, halving or doubling the Gaussian changes the value at 100 K by 11%."]}}, "dielectric_response": {"method": "Perturbation theory in r²SCAN+rVV10 by our DFT code, on a shifted 2×2×2 mesh, with the ions' part from the harmonic modes at Γ. One soft mode can dominate that part in a cell.", "known_error": "These weren't themselves checked against measurements. In 356 oxide cells both constants were a median 2% above those of a method in VASP, whose static constant erred by about 25% against measured oxides. That one was 1.6 to 1.8 times too high for five of nine films with much La or Zr, and only 0.4 to 0.6 of the four highest measured constants, those of Nb₂O₅, SrTa₂O₆, LaLuO₃ and a bismuth borate.", "electronic_dielectric_constant": 2.72, "static_dielectric_constant": 10.0, "mean_born_charges_e": {"Al": 2.79, "O": -1.8, "Si": 3.19}}, "run_times": ["r²SCAN+rVV10 relaxation, perturbation theory with a field and Allen–Feldman sums in our DFT code (101 atoms): 319 s on 16 vCPUs (AMD EPYC)."]}